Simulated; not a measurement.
{"material": "amorphous SiO₂/largely crystalline HfO₂ with an oxide layer of 50% Gd and 50% La, at 10.9×10¹⁴ cations/cm²", "family": "thinner and thicker dipole layers between amorphous silica and largely crystalline hafnia", "design": {"dopant": "Gd", "codopant": "La", "share": 50, "cations": 12}, "added_cations_1e14_per_cm2": {"Gd": 5.44, "La": 5.44}, "method": "Learned potentials made this structure. NEP89 quenched the two films, and PET-MAD relaxed them, and then, with every mass set to 25 u, melted the middle of the stack at 5000 K, held it at 3200 K for 4.5 ps, cooled it to 1400 K in 9 ps and then to 100 K, and relaxed it. r²SCAN in VASP at 420 eV (PAW, Γ point, dipole correction) then relaxed it for up to 12 steps, towards 0.12 eV/Å. Atoms tagged 0 stayed where the potentials put them, and those tagged 2 moved as one body. A threshold shift is the vacuum step of a blank, which is the same stack with a layer of HfO₂, less this stack's. The learned potential is poor for open 4f shells, so it melted Y in place of Gd, and only the DFT relaxation tells the two apart. There Gd is trivalent, with its 4f electrons held in the core, so their levels are left out of the gap. Our DFT code has no PAW file of Eu, Gd or Yb with 4f in the core, so VASP calculated these cells. The undoped ones are our DFT code's. The blank's layer has as many cations as this one. What HSE06 adds to the blank is taken from a blank with eight. No cell was tested for whether bonds still join the silica to the hafnia.", "check_against_measurements": "At this dose the method failed its check. With La, Al and Y, mean shifts from the blank were 0.37 V off, where predicting no shift gives 0.29, though the three came out in the measured order. From the stack with no layer, which wasn't the check's zero, they were 0.20 V off. The measured values were interpolated or scaled from other doses, and the other elements and quantities are unchecked at this one. Measured with Gd alone, in other stacks: about −0.35 V from a cap of unknown dose, though +0.11 V without the gate's silicon overlayer (Caraveo-Frescas et al., Applied Physics Letters, 2012). Measured with La alone, in other stacks: −55 mV for each 10¹⁴/cm² (Suarez-Segovia et al., IEEE Electron Device Letters), and −0.35 V from a cap of unknown dose (Sato et al., VLSI Symposium 2008).", "limits": "There is no silicon channel, gate metal or fixed charge, and the layer was put at the interface by hand. The potentials have no explicit long-range electrostatics. PET-MAD's energies favour large dipoles more than r²SCAN's do, so it probably exaggerates differences between layers. The slab's free faces can set its gap. The melt's height is fixed by an assumed volume for each oxide, which the added thickness mostly repeats.", "note": "This is one small glass. Its step scatters from glass to glass by 0.6 to 1.2 V, depending on the layer, so only the mean of many is a prediction. A state's shares are of its weight inside VASP's PAW spheres, and another division would give other shares.", "zero_of_the_shifts": "The blank only adds HfO₂ to HfO₂, which should shift nothing, yet its vacuum step lies 0.41 ± 0.05 V from that of the stack with no layer, for an unknown cause. So the zero of these shifts is unsure by about that much, and those from the blank were mostly more negative than the measured ones.", "threshold_shift_of_all_cells_V": {"mean": -0.717, "standard_error": 0.077, "cells": 127, "mean_from_the_stack_with_no_layer": -0.307}, "r2SCAN": {"vacuum_step_hafnia_less_silica_eV": -2.607, "slab_gap_eV": 3.348, "highest_filled_state_shares": {"O": 0.93, "Si": 0.0, "Hf": 0.01, "Gd": 0.05, "La": 0.02}, "lowest_empty_state_shares": {"O": 0.15, "Si": 0.0, "Hf": 0.85, "Gd": 0.0, "La": 0.0}, "threshold_shift_V": 1.907, "largest_force_left_eV_per_angstrom": 0.088, "dopants": {"Gd": {"effective_coordination_number": 5.59, "oxygen_bond_angstrom": 2.294, "share_of_its_oxygens_on_Si": 0.61, "share_of_its_oxygens_on_Hf": 0.39}, "La": {"effective_coordination_number": 5.93, "oxygen_bond_angstrom": 2.439, "share_of_its_oxygens_on_Si": 0.56, "share_of_its_oxygens_on_Hf": 0.47}}, "Si_O_Si_bridges": 36, "oxygens_on_one_Si": 24, "O_O_bonds": 0}, "structure_from_the_learned_potentials": {"cell_angstrom": [10.5, 10.5, 31.0], "elements": "O O O O O O Si Si O Si Si O Si Si O O O Si O O O O O Si O Si O O O O O O Si O O Si Si Si O Si O O O O Si O O O Si O O Si Si Si O Si O O O Si O Si O O O Si O O O Si O O O Hf O Hf O O Hf O O O O O Hf Hf O O O O O O Hf O Hf O O O O Hf O O O O O O Hf Hf Hf Hf O O Hf O O O Hf Hf O O O Hf O O O Hf Hf Hf O Hf O O O Hf Hf O O Hf O O O O O Hf O O O O O O Gd La Gd Gd O O O O O O O La La La O Gd Gd La La O O O O Gd", "tags": "010010110101110000001111100001100101110110010101000011100010001111111111211221122212122212112112111122211112121122222122212122222121121112112111111111111111111111111111111111", "positions_angstrom": [[6.141, 8.973, 7.567], [8.728, 2.767, 20.402], [9.391, 1.949, 9.327], [10.166, 5.298, 6.521], [1.04, 7.736, 10.082], [6.963, 2.756, 8.68], [8.36, 3.219, 9.455], [0.828, 9.53, 13.169], [1.742, 6.793, 5.749], [4.457, 9.089, 10.877], [8.683, 5.002, 7.127], [8.627, 0.554, 11.485], [9.993, 6.205, 16.701], [8.906, 0.344, 17.934], [5.403, 3.307, 6.722], [3.148, 7.397, 7.926], [1.824, 9.548, 8.25], [3.17, 6.574, 6.521], [3.683, 3.306, 8.699], [4.172, 9.455, 9.316], [7.128, 5.881, 11.589], [10.157, 9.874, 17.591], [1.525, 6.396, 12.309], [3.514, 3.305, 10.303], [3.752, 10.237, 11.758], [0.199, 6.823, 6.271], [8.494, 9.266, 6.843], [4.538, 7.1, 5.793], [6.724, 8.22, 5.272], [2.771, 1.973, 10.845], [0.047, 9.908, 14.521], [7.877, 6.436, 6.906], [0.592, 8.653, 8.837], [2.652, 4.631, 10.83], [10.077, 9.801, 9.32], [8.995, 0.432, 9.867], [0.366, 7.194, 11.436], [8.552, 5.165, 11.734], [7.638, 0.006, 9.081], [2.941, 1.678, 15.13], [8.612, 1.669, 14.066], [3.407, 5.007, 6.773], [8.854, 4.558, 8.7], [0.632, 3.731, 12.255], [5.357, 8.448, 6.21], [2.625, 4.658, 13.687], [4.016, 9.436, 6.552], [6.466, 1.976, 12.476], [8.147, 7.855, 6.061], [7.968, 3.675, 6.442], [6.979, 1.038, 6.734], [7.304, 10.127, 7.555], [2.752, 0.939, 12.078], [6.451, 8.861, 12.953], [9.708, 6.146, 11.106], [4.506, 4.257, 7.688], [0.11, 7.644, 7.673], [5.345, 5.358, 8.602], [3.939, 7.608, 11.313], [3.329, 9.028, 8.0], [9.567, 7.525, 5.293], [6.842, 2.643, 7.07], [8.388, 3.698, 11.002], [7.714, 7.937, 13.336], [6.036, 9.065, 11.375], [7.721, 1.087, 12.809], [4.877, 3.613, 11.1], [2.17, 8.755, 13.652], [8.857, 4.971, 13.319], [1.837, 4.752, 12.255], [10.434, 8.506, 12.279], [1.257, 0.385, 12.353], [10.308, 3.486, 25.726], [3.332, 9.325, 19.941], [10.29, 5.037, 22.108], [10.306, 10.176, 24.201], [5.056, 9.058, 23.914], [6.816, 5.038, 22.07], [5.228, 6.366, 21.558], [5.056, 6.336, 23.714], [5.057, 3.806, 23.904], [6.804, 3.487, 25.724], [3.317, 10.42, 22.009], [8.556, 9.061, 23.908], [4.933, 1.372, 21.544], [6.806, 4.925, 24.195], [10.308, 6.292, 25.666], [10.304, 1.043, 25.678], [6.675, 2.358, 21.715], [1.555, 9.056, 23.909], [5.642, 1.449, 17.007], [3.353, 5.357, 21.884], [1.555, 7.584, 25.298], [5.068, 0.067, 19.954], [2.93, 3.811, 20.209], [8.557, 3.811, 23.912], [10.249, 0.302, 21.945], [4.945, 5.114, 16.897], [6.847, 3.641, 18.174], [3.527, 7.139, 13.462], [5.064, 1.085, 23.717], [8.556, 6.339, 23.712], [3.303, 8.732, 25.728], [6.875, 10.363, 22.003], [4.754, 8.161, 20.889], [1.693, 10.494, 19.906], [6.842, 3.797, 20.225], [1.556, 2.337, 25.303], [6.522, 9.116, 20.33], [5.055, 7.585, 25.301], [3.035, 6.971, 15.405], [1.229, 2.682, 20.318], [10.308, 4.923, 24.195], [3.307, 6.29, 25.67], [1.56, 6.333, 23.712], [10.304, 8.734, 25.725], [3.306, 10.17, 24.2], [1.62, 1.137, 21.547], [6.805, 6.293, 25.669], [6.806, 8.734, 25.727], [8.557, 1.091, 23.717], [4.889, 3.205, 17.638], [1.558, 3.804, 23.908], [8.284, 5.337, 19.804], [3.307, 3.484, 25.725], [3.307, 4.922, 24.195], [8.555, 7.589, 25.297], [5.058, 2.339, 25.299], [3.309, 1.042, 25.669], [8.426, 1.172, 21.526], [1.552, 1.084, 23.72], [10.101, 7.494, 21.433], [6.472, 8.286, 18.589], [6.806, 10.176, 24.202], [8.623, 6.172, 21.608], [5.475, 5.438, 19.846], [2.965, 3.656, 18.189], [8.556, 2.338, 25.304], [3.262, 0.209, 15.7], [4.902, 2.851, 19.85], [6.81, 1.044, 25.677], [7.123, 7.544, 21.425], [8.37, 10.465, 19.566], [1.378, 6.333, 21.586], [10.103, 7.424, 15.64], [5.124, 8.38, 13.797], [6.582, 3.679, 14.894], [9.198, 1.924, 17.709], [8.533, 5.453, 16.708], [1.471, 2.246, 15.371], [6.69, 6.15, 17.851], [1.708, 8.916, 16.094], [8.608, 8.976, 15.16], [5.233, 5.782, 10.696], [4.914, 5.659, 13.166], [3.303, 1.688, 13.448], [0.55, 4.967, 16.375], [3.377, 8.965, 18.007], [10.354, 6.792, 18.18], [2.064, 7.902, 20.584], [1.505, 5.228, 19.965], [0.032, 8.73, 19.578], [10.173, 3.94, 18.915], [6.958, 5.952, 14.414], [6.885, 7.72, 16.062], [2.771, 4.867, 16.014], [5.052, 3.308, 13.373], [5.386, 9.574, 16.764], [10.277, 3.297, 14.243], [7.805, 10.456, 16.768], [7.057, 10.253, 13.617], [3.942, 2.906, 15.607], [3.262, 2.473, 21.784], [7.489, 2.244, 16.175]]}, "structure_after_r2SCAN": {"cell_angstrom": [10.5, 10.5, 31.0], "elements": "O O O O O O Si Si O Si Si O Si Si O O O Si O O O O O Si O Si O O O O O O Si O O Si Si Si O Si O O O O Si O O O Si O O Si Si Si O Si O O O Si O Si O O O Si O O O Si O O O Hf O Hf O O Hf O O O O O Hf Hf O O O O O O Hf O Hf O O O O Hf O O O O O O Hf Hf Hf Hf O O Hf O O O Hf Hf O O O Hf O O O Hf Hf Hf O Hf O O O Hf Hf O O Hf O O O O O Hf O O O O O O Gd La Gd Gd O O O O O O O La La La O Gd Gd La La O O O O Gd", "tags": "010010110101110000001111100001100101110110010101000011100010001111111111211221122212122212112112111122211112121122222122212122222121121112112111111111111111111111111111111111", "positions_angstrom": [[6.141, 8.973, 7.567], [8.728, 2.559, 20.156], [9.391, 1.949, 9.327], [10.166, 5.298, 6.521], [1.037, 7.728, 10.081], [6.963, 2.756, 8.68], [8.359, 3.209, 9.441], [0.781, 9.492, 13.054], [1.742, 6.793, 5.749], [4.451, 9.101, 10.86], [8.683, 5.002, 7.127], [8.64, 0.5, 11.454], [9.986, 6.093, 16.578], [8.918, 0.179, 17.715], [5.403, 3.307, 6.722], [3.148, 7.397, 7.926], [1.824, 9.548, 8.25], [3.17, 6.574, 6.521], [3.683, 3.306, 8.699], [4.172, 9.455, 9.316], [7.088, 5.787, 11.635], [10.16, 9.692, 17.394], [1.496, 6.347, 12.27], [3.502, 3.279, 10.28], [3.78, 10.256, 11.744], [0.199, 6.823, 6.271], [8.494, 9.266, 6.843], [4.538, 7.1, 5.793], [6.724, 8.22, 5.272], [2.736, 1.949, 10.781], [0.05, 9.916, 14.416], [7.877, 6.436, 6.906], [0.592, 8.653, 8.837], [2.662, 4.61, 10.812], [10.077, 9.801, 9.32], [9.005, 0.426, 9.845], [0.328, 7.141, 11.398], [8.548, 5.114, 11.709], [7.638, 0.006, 9.081], [2.841, 1.58, 15.06], [8.63, 1.675, 13.928], [3.407, 5.007, 6.773], [8.854, 4.558, 8.7], [0.531, 3.716, 12.075], [5.357, 8.448, 6.21], [2.444, 4.451, 13.648], [4.016, 9.436, 6.552], [6.406, 1.854, 12.4], [8.147, 7.855, 6.061], [7.968, 3.675, 6.442], [6.979, 1.038, 6.734], [7.304, 10.127, 7.555], [2.675, 0.882, 11.976], [6.458, 8.83, 12.884], [9.662, 6.112, 11.038], [4.506, 4.257, 7.688], [0.11, 7.644, 7.673], [5.345, 5.358, 8.602], [3.893, 7.636, 11.292], [3.329, 9.028, 8.0], [9.567, 7.525, 5.293], [6.842, 2.643, 7.07], [8.352, 3.656, 10.991], [7.69, 7.858, 13.205], [6.033, 9.034, 11.318], [7.715, 1.042, 12.727], [4.878, 3.577, 11.046], [2.142, 8.747, 13.523], [8.878, 4.943, 13.29], [1.77, 4.696, 12.184], [10.347, 8.421, 12.266], [1.184, 0.27, 12.116], [10.306, 3.271, 25.395], [3.334, 9.111, 19.682], [10.288, 4.81, 21.788], [10.304, 9.961, 23.869], [5.054, 8.843, 23.582], [6.823, 4.818, 21.774], [5.239, 6.152, 21.253], [5.054, 6.121, 23.383], [5.055, 3.591, 23.573], [6.802, 3.272, 25.392], [3.314, 10.215, 21.715], [8.554, 8.846, 23.576], [4.933, 1.169, 21.235], [6.804, 4.71, 23.863], [10.307, 6.077, 25.334], [10.302, 0.828, 25.346], [6.68, 2.12, 21.431], [1.553, 8.841, 23.578], [5.637, 1.289, 16.728], [3.354, 5.139, 21.603], [1.553, 7.369, 24.966], [5.054, -0.142, 19.678], [2.96, 3.62, 19.958], [8.555, 3.596, 23.58], [10.26, 0.066, 21.624], [4.966, 4.984, 16.71], [6.862, 3.428, 17.93], [3.503, 7.193, 13.372], [5.062, 0.87, 23.385], [8.554, 6.124, 23.38], [3.301, 8.517, 25.396], [6.874, 10.144, 21.718], [4.747, 7.947, 20.627], [1.729, 10.321, 19.614], [6.855, 3.562, 19.954], [1.554, 2.122, 24.971], [6.487, 8.915, 20.065], [5.054, 7.37, 24.969], [3.012, 6.952, 15.286], [1.251, 2.498, 20.05], [10.306, 4.708, 23.863], [3.305, 6.074, 25.338], [1.559, 6.118, 23.38], [10.302, 8.518, 25.393], [3.304, 9.955, 23.868], [1.629, 0.95, 21.241], [6.804, 6.078, 25.337], [6.805, 8.519, 25.395], [8.555, 0.876, 23.385], [4.905, 3.046, 17.378], [1.556, 3.589, 23.576], [8.268, 5.1, 19.532], [3.306, 3.269, 25.393], [3.305, 4.707, 23.863], [8.553, 7.374, 24.965], [5.056, 2.124, 24.967], [3.307, 0.827, 25.338], [8.42, 0.957, 21.225], [1.55, 0.869, 23.388], [10.108, 7.26, 21.198], [6.424, 8.147, 18.329], [6.804, 9.961, 23.87], [8.627, 5.952, 21.296], [5.446, 5.187, 19.59], [3.01, 3.491, 17.975], [8.555, 2.123, 24.972], [3.222, 0.112, 15.595], [4.919, 2.629, 19.604], [6.809, 0.829, 25.345], [7.123, 7.304, 21.078], [8.366, 10.292, 19.325], [1.373, 6.128, 21.267], [10.191, 7.273, 15.487], [5.125, 8.39, 13.753], [6.491, 3.583, 14.783], [9.256, 1.75, 17.523], [8.566, 5.272, 16.477], [1.39, 2.127, 15.418], [6.737, 5.993, 17.647], [1.677, 8.847, 15.987], [8.66, 8.814, 15.007], [5.194, 5.786, 10.68], [4.742, 5.613, 13.12], [3.109, 1.618, 13.38], [0.579, 4.861, 16.389], [3.396, 8.767, 17.776], [10.194, 6.739, 18.066], [2.044, 7.719, 20.322], [1.547, 5.038, 19.664], [-0.01, 8.652, 19.45], [10.213, 3.736, 18.648], [6.886, 5.834, 14.257], [6.932, 7.548, 15.884], [2.787, 4.817, 15.903], [4.956, 3.189, 13.284], [5.368, 9.42, 16.475], [10.347, 3.265, 14.138], [7.806, 10.31, 16.575], [7.093, 10.198, 13.564], [3.893, 2.786, 15.468], [3.268, 2.257, 21.509], [7.525, 2.129, 15.974]]}, "run_times": ["melt and quench of 2 cells with the learned potential PET-MAD, 64 runs (174 atoms): 2,532 to 4,941 s each on 4 vCPUs (AMD EPYC, Intel Xeon).", "r²SCAN relaxation in VASP, 127 runs (174 atoms): 2,236 to 8,205 s each on 16 vCPUs (AMD EPYC, Intel Xeon).", "HSE06 single point in VASP, 4 runs (174 atoms): 1,864 to 2,504 s each on 16 vCPUs (AMD EPYC, Intel Xeon)."]}